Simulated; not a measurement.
{"formula": "ZnNiCoF6", "space_group": "P-31c", "property": "infrared spectrum", "method": {"name": "r²SCAN+U (U = 2.4 eV on Ni and 2.3 eV on Co), from the harmonic vibrations at Γ and the Born charges, with those charges from Berry phases, and with the electronic permittivity in HSE06", "program": "dft", "known_error": "In our tests of r²SCAN on 200 measured infrared and Raman lines of 41 crystals, half of the frequencies were within 1.6% and nine in ten within 7%, soft ones worst, but no intensity was compared with a measurement; none of those tests was on a magnet."}, "notes": ["In our tests HSE06's electronic permittivity was 5% below the measured one in MnO, and 7 to 25% below PBEsol+U's in four oxides.", "By symmetry, the optical modes are 3A1g + 8Eg, seen in Raman spectra alone; 5A2u + 9Eu, seen in infrared spectra alone; and 4A1u + 5A2g, seen in neither.", "Only a few kinds of bond are examined in naming a mode's motion, so it may also stretch others.", "The lines are at their harmonic, transverse frequencies. Stability away from Γ wasn't calculated. Intensities are areas, averaged over directions and for a mole of the formula as it's written. A relative one has the largest as 100, and is null where symmetry forbids the line. Brackets give the direction of the field that is absorbed. Only the main shares of the kinetic energy are given.", "The remaining notes are on the crystal's structure and ground state.", "In our tests on five chlorides and bromides, the gap in r²SCAN with a U was up to 1.5 eV too narrow. We have tested no fluoride, whose gap may be several eV too narrow.", "r²SCAN+U can choose the wrong magnetic order, or give one to a crystal that really has none."], "values": {"infrared_active_lines": 14, "strongest_line_cm-1": 380, "its_intensity_km_per_mol": 870, "total_intensity_km_per_mol": 1997, "highest_polar_longitudinal_frequency_cm-1": 518, "lines": [{"frequency_cm-1": 82, "symmetry": "A2g", "relative_intensity": null, "raman_active": false, "kinetic_energy": "Zn 47%, Co 39%"}, {"frequency_cm-1": 113, "symmetry": "Eg", "relative_intensity": null, "raman_active": true, "kinetic_energy": "F 38%, Zn 35%, Co 27%"}, {"frequency_cm-1": 115, "symmetry": "A2u (∥ c)", "relative_intensity": 0, "raman_active": false, "kinetic_energy": "Zn 49%, Co 41%"}, {"frequency_cm-1": 136, "symmetry": "Eu (⊥ c)", "relative_intensity": 0, "raman_active": false, "kinetic_energy": "F 71%, Ni 29%"}, {"frequency_cm-1": 144, "symmetry": "A2g", "relative_intensity": null, "raman_active": false, "kinetic_energy": "F 40%, Co 32%, Zn 28%"}, {"frequency_cm-1": 170, "symmetry": "A2u (∥ c)", "relative_intensity": 13, "raman_active": false, "kinetic_energy": "F 75%, Ni 21%"}, {"frequency_cm-1": 181, "symmetry": "Eu (⊥ c)", "relative_intensity": 2, "raman_active": false, "kinetic_energy": "F 41%, Ni 27%, Zn 22%"}, {"frequency_cm-1": 183, "symmetry": "Eg", "relative_intensity": null, "raman_active": true, "kinetic_energy": "F 79%"}, {"frequency_cm-1": 206, "symmetry": "A1u", "relative_intensity": null, "raman_active": false, "kinetic_energy": "Ni 79%, F 21%"}, {"frequency_cm-1": 215, "symmetry": "Eu (⊥ c)", "relative_intensity": 16, "raman_active": false, "kinetic_energy": "F 60%, Zn 20%"}, {"frequency_cm-1": 227, "symmetry": "Eg", "relative_intensity": null, "raman_active": true, "kinetic_energy": "F 72%, Zn 28%"}, {"frequency_cm-1": 248, "symmetry": "Eu (⊥ c)", "relative_intensity": 10, "raman_active": false, "kinetic_energy": "Ni 50%, F 39%"}, {"frequency_cm-1": 250, "symmetry": "Eu (⊥ c)", "relative_intensity": 2, "raman_active": false, "kinetic_energy": "F 36%, Co 34%, Ni 21%"}, {"frequency_cm-1": 251, "symmetry": "Eg", "relative_intensity": null, "raman_active": true, "kinetic_energy": "F 47%, Co 40%"}, {"frequency_cm-1": 253, "symmetry": "A2u (∥ c)", "relative_intensity": 0, "raman_active": false, "kinetic_energy": "Ni 52%, Co 22%, Zn 21%"}, {"frequency_cm-1": 265, "symmetry": "A2g", "relative_intensity": null, "raman_active": false, "kinetic_energy": "F 78%"}, {"frequency_cm-1": 265, "symmetry": "A1u", "relative_intensity": null, "raman_active": false, "kinetic_energy": "F 92%"}, {"frequency_cm-1": 293, "symmetry": "A1g", "relative_intensity": null, "raman_active": true, "kinetic_energy": "F 100%"}, {"frequency_cm-1": 294, "symmetry": "Eg", "relative_intensity": null, "raman_active": true, "kinetic_energy": "F 100%", "motion": "stretches Zn–F"}, {"frequency_cm-1": 306, "symmetry": "Eu (⊥ c)", "relative_intensity": 0, "raman_active": false, "kinetic_energy": "F 59%, Ni 31%"}, {"frequency_cm-1": 310, "symmetry": "Eg", "relative_intensity": null, "raman_active": true, "kinetic_energy": "F 100%"}, {"frequency_cm-1": 330, "symmetry": "A2g", "relative_intensity": null, "raman_active": false, "kinetic_energy": "F 85%", "motion": "stretches Zn–F"}, {"frequency_cm-1": 339, "symmetry": "Eu (⊥ c)", "relative_intensity": 28, "raman_active": false, "kinetic_energy": "F 87%"}, {"frequency_cm-1": 354, "symmetry": "A2u (∥ c)", "relative_intensity": 0, "raman_active": false, "kinetic_energy": "F 90%", "motion": "stretches Zn–F"}, {"frequency_cm-1": 372, "symmetry": "A2u (∥ c)", "relative_intensity": 56, "raman_active": false, "kinetic_energy": "F 81%", "motion": "stretches Ni–F"}, {"frequency_cm-1": 373, "symmetry": "Eg", "relative_intensity": null, "raman_active": true, "kinetic_energy": "F 80%", "motion": "stretches Zn–F"}, {"frequency_cm-1": 380, "symmetry": "Eu (⊥ c)", "relative_intensity": 100, "raman_active": false, "kinetic_energy": "F 82%", "motion": "stretches Ni–F"}, {"frequency_cm-1": 390, "symmetry": "A1g", "relative_intensity": null, "raman_active": true, "kinetic_energy": "F 100%"}, {"frequency_cm-1": 405, "symmetry": "Eg", "relative_intensity": null, "raman_active": true, "kinetic_energy": "F 85%", "motion": "stretches Ni–F and Zn–F"}, {"frequency_cm-1": 414, "symmetry": "A1u", "relative_intensity": null, "raman_active": false, "kinetic_energy": "F 100%"}, {"frequency_cm-1": 440, "symmetry": "Eu (⊥ c)", "relative_intensity": 0, "raman_active": false, "kinetic_energy": "F 88%", "motion": "stretches Ni–F and Zn–F"}, {"frequency_cm-1": 492, "symmetry": "A1u", "relative_intensity": null, "raman_active": false, "kinetic_energy": "F 88%", "motion": "stretches Ni–F"}, {"frequency_cm-1": 497, "symmetry": "A1g", "relative_intensity": null, "raman_active": true, "kinetic_energy": "F 100%", "motion": "stretches Ni–F"}, {"frequency_cm-1": 500, "symmetry": "A2g", "relative_intensity": null, "raman_active": false, "kinetic_energy": "F 83%", "motion": "stretches Ni–F and Zn–F"}]}, "structure": {"cell": {"a": 5.154, "c": 8.751}, "sites": [["Zn", "2c", "1/3", "2/3", 0.25], ["Ni", "2b", 0, 0, 0], ["Co", "2d", "2/3", "1/3", 0.25], ["F", "12i", -0.0026, 0.3284, 0.6273]], "relaxed_in": "r²SCAN+U (U = 2.4 eV on Ni and 2.3 eV on Co)", "starting_structure": "a calculated one from the Alexandria database"}, "ground_state": {"method": "r²SCAN+U", "program": "dft", "energy_above_hull_meV_per_atom": 36, "magnetic_order": "ferrimagnetic"}, "notes_on_the_results": {"notes": ["The Born charges, as means over directions and each element's atoms, are 2.27 for Zn, 2.24 for Ni, 2.18 for Co and −1.12 for F. A line's dipole needn't follow from the mean Born charges, since their principal values run from −1.56 to −0.66 for F."]}, "run_times": {"this_property": ["r²SCAN+U finite-difference Γ-point phonons with their ground state (18 atoms, 48 k-points, spin-polarised): 1.7 min on 16 vCPUs (AMD EPYC).", "r²SCAN+U single point with Berry-phase polarisation (18 atoms, 75 k-points, spin-polarised): 10 s on 4 vCPUs (AMD EPYC).", "r²SCAN+U single point with Berry-phase polarisation, 9 runs (18 atoms, 75 k-points, spin-polarised): 13 to 60 s each on 16 vCPUs, summing to 3.8 min.", "HSE06 single point (18 atoms, 18 k-points, spin-polarised): 63 s on 16 vCPUs (AMD EPYC).", "HSE06 DFPT permittivity and Born charges with their ground state (18 atoms, 18 k-points, further k-points of its own for the field's response, spin-polarised): 3.9 min on 16 vCPUs (AMD EPYC).", "Together these used 2.8 vCPU-hours."]}}